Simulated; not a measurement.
{"film": "Ru", "face": "Ru(0001)", "precursor": "Ru(CH2CHCH2)2(cod)", "co_reactants": ["O2", "NH3"], "abbreviations": {"cod": "1,5-cyclooctadiene, C8H12"}, "about": "A calculated cycle of thermal atomic layer deposition (ALD), in growth on one face of the film itself, so it says nothing of nucleation on another material. Its values are calculated, and use a measurement only where they say so. The precursor and the process may never have been tried, and volatility wasn't calculated. * marks an adsorbed species, (g) a gas and (s) a solid. Formulas show which atoms are joined, and no multiple bonds.", "caveat": "In rev-vdW-DF2's tests of this slab with Cl, CO and an adatom, a finer k-mesh than the energies' moved an energy of adsorption by up to 0.01 eV (0.5%), a wider cell (where the site was the same) by 0.01 eV (0.6%), and more held layers by 0.07 eV (3.3%), where the percentages are of those energies' mean size.", "series": ["Thermal ALD on Ru(0001) with O2 and then NH3, in which the metal's precursor changes", "Thermal ALD on Ru(0001) from Ru(CH2CHCH2)2(cod), in which the co-reactant changes", "Thermal ALD from Ru(CH2CHCH2)2(cod) and O2 and then NH3, in which the film or its face changes"], "conditions": "Ru(CH2CHCH2)2(cod) at 10 Pa for 2 s, then O2 at 100 Pa for 10 s, then NH3 at 100 Pa for 10 s, each followed by 5 s in vacuum.", "method": {"slab": "The slab was cut from the crystal at rev-vdW-DF2's lattice (a = 2.711, c = 4.276 Å), and is 6.4 Å thick, with its lowest 50% of atoms held.", "dft": "Plane-wave PAW DFT in our DFT code. Each adsorbed fragment and each step was calculated alone on a slab about 11 to 14 Å wide. Learned potentials proposed poses and paths, and rev-vdW-DF2 gave the structures and the adsorbates' harmonic vibrations. r²SCAN+rVV10, optB88-vdW and RPBE are single points on those. optB88-vdW is close kin to rev-vdW-DF2, so their agreement shows little. RPBE has no dispersion, and can leave a molecule unbound on those structures, which acts as a false barrier to its landing, so its kinetics means little for bulky precursors.", "network": "The steps were listed by rule: the loss of each ligand, the scissions of small fragments, chosen transfers of H and of ligands, and the ways to volatile products. A step outside that list may be faster. A metal complex or silane that any of our cycles doses is taken only in the pose in which it lands, even where a step makes it on the face. Some have a form that is lower by 0.2 to about 2 eV, so such a step can be far too slow. A larger ligand breaks down only by the one or two routes that a rough search with the learned potential PET-MAD found easiest, and takes H in one order. That choice matters: for one Ru precursor, adding other cycles' carbon fragments cut the growth 7 to 600 times, and the precursor's own deposition thousands of times.", "rates": "Harmonic transition-state theory, on the adsorbates' own modes less a saddle's lowest, with those under 50 cm⁻¹ raised to that, and ideal gases with their full entropy. There's no tunnelling, and equivalent paths count once. Diffusion and a molecule's landing in its adsorbed state are assumed to have no barrier. An atom joins or leaves a solid, with no barrier, as a bare adatom. On a flat face a lone one usually lies well above the solid, so the last ligand may leave more easily at a real step or island. A metal atom can also do so with one of the face's O, as at a kink, and in a further run with one halogen. Either can give etching, which may or may not be real. Where DFT's layers of a compound film's own elements, or of Al or Zn, gather into islands, atoms also pass straight between those and the solids, which can speed etching as well as growth, though a step's values are a lone adatom's. Other atoms first have to leave theirs.", "simulation": "Our own mean-field rate equations, with 15 sites a nm² and nothing fitted to measurements, ran from the clean face for up to 100 cycles. Residues can go on building up for thousands, so even a growth that isn't marked as still changing may later fall, or stop. By-products never return, one with a metal, Si or B but no C or H leaves no faster than its vapour pressure in that functional allows (where it isn't also a reactant, and the calculated solids and 100 Pa of O2 can make it up; RPBE's is often many powers of ten above the others', and can give false etching), and the face keeps its structure. In a cycle, residues stay on top and block the face, and a solid that their chemical potentials favour is only noted. The precursor was also run by itself, on the steps that all its cycles on this face share, and once more with its metal's carbides, nitrides, oxides and phosphides free to grow and one atomic layer of the film within reach. Any carbon of its own can also become graphite, with no barrier, in a third such run, and in no other. In those three its own O, and its N except on a nitride, are crowded as its other fragments are. No other solid has a surface of its own, so the model can miss the growth of an oxide that ends a real window. The cycles ended sooner only where they repeated exactly, or were very slow to integrate. Any others are marked as still changing if their deposit varied by over 5% plus 0.005 atoms a nm² in the last 30, unless they swing. A swing's mean can depend on the time steps. Bare foreign adatoms that are under 1e-20 a site name no solid, unless the face also holds islands of them, or bare carbon chains.", "crowding": "A fragment's binding weakens as in DFT's layers of it, or of one with the same two or more atoms other than H, and steeply beyond the densest, which a small cell can make too sharp for a large ligand. Any other, and NH3, is raised by the layer's spreading pressure times its van der Waals footprint, and if it's volatile by at most its binding. Any attraction in DFT's layers is left out, unless single atoms gather into islands. A gas with a calculated vapour pressure counts as volatile above 1e-4 Pa, a sharp switch that can itself start or stop the growth. Only this cycle's own layers lend their curves, so another cycle on this face may crowd the same fragment differently. A molecule that may lie on top of the layer takes almost no room, so one that evaporates slowly can pile up past a layer. A metal complex's saddle is raised as its reactants are, and any other by the mean of its two sides. There are no hydrogen bonds between unlike species, so NH3 and H2O are hindered too much. In 5678 of our rev-vdW-DF2 calculations of a fragment or a saddle in a layer of another, made after this rule was chosen, the mean rise was 0.52 eV, and 0.80 eV by this rule, whose mean error was 0.50 eV (77% of the rises' mean size). 40% of those layers were of O, CO, Cl or F, and 75% on pure metals. A full layer can jam, since a step's products need their whole size in it, which can give a false lack of growth. Growth can be very sensitive to those sizes: making one residue 7% smaller cut one cycle's a hundredfold, and giving fragments that differ only in H their own sizes, in place of one, moved some onsets by over 200 K, in several functionals alike. The model also assumes that H crowds only H, that bare metal atoms crowd only each other, that a co-reactant's own O, N, halogen, Si, B, Al or Zn species crowd only each other (but for O beside a halide or oxide precursor), and that all the rest crowd each other. In DFT's layers those groups do crowd each other. The assumption stands in for a real layer's defects and for reactions on top of it, so the groups' amounts can add up to more than a real face holds. One further run has a single group. Where a layer was calculated in two cells, and its lone fragment binds more strongly in the wider one than in the narrower, that gain is left out, as is any smaller repulsion."}, "checks_against_measurements": ["This model missed our pass mark against published processes (70% of each outcome right, and temperatures within 50 K, better than guessing their median and 75% in order). So did an earlier version, whose cases guided its changes. It ran at its own doses, on flat faces, and is fitted to no case, but wasn't built blind to any. Growth counted, self-limited or not, at any temperature that the paper tried, unless one foreign solid stayed favoured. The figures are rev-vdW-DF2's. Its new cases are too few for a pass. Of 6 processes that grew the metal, it grew it in 3, but all of those are just old cases with one more dose. In 6 that grew an oxide or a nitride, it grew no metal, but nothing else either. For 7 precursors, its temperatures of decomposition were a mean 219 K from the published ones (42% of the absolute temperature; +162 K with its sign), or 120 K (23%; +40 K) if their carbon can become graphite, against 85 K for guessing their median. Many of the published ones are only upper bounds, and one is disputed. On the old cases, which are no test of the changes, it grew the metal in 19 of the 24 that did (RPBE in 4, and rev-vdW-DF2 in 2 if every adsorbate crowds every other), and wrongly in 3 of the 11 that didn't. It was off by 78 K (16%; +58 K) in 18 lowest reported temperatures of growth, against 47 K for guessing, and by 267 K (50%; +255 K) in 8 of decomposition, or 126 K (24%; +37 K) with graphite, against 86 K. Temperatures outside 50 to 650 °C count as those ends, and without graphite 9 of the 15 precursors didn't decompose below 650 °C. Most of the processes that grew the metal burn the ligands of Ru, Rh or Ir, and none confirms the model's growth from a chloride, or of a silicide or an aluminide.", "Against the tabulated enthalpies of 26 whole reactions of 12 precursors (halides, carbonyls and RuO₄), for each molecule of precursor, the mean absolute error was 1.57 eV (47% of the mean size) in rev-vdW-DF2, 1.59 (47%) in r²SCAN+rVV10, 1.94 (57%) in optB88-vdW and 1.76 (52%) in RPBE. Every one was too far uphill in every method, so the methods' spread doesn't show this error. VASP repeated three of them in all but RPBE, and was a further 0.05 to 0.36 eV uphill (2% to 13% of the error). In rev-vdW-DF2, 93 differences between them of over 0.3 eV (5.1 on average) were 15% off, and 95% had the right sign. So rev-vdW-DF2 missed our pass mark (0.5 eV and 15%). For 3 that burn two precursors' ligands, the mean absolute error was 5.53 eV (8.9% of the mean size) in rev-vdW-DF2, 4.46 (7.1%) in r²SCAN+rVV10, 5.67 (9.1%) in optB88-vdW and 4.88 (7.8%) in RPBE. So rev-vdW-DF2 missed our pass mark (the same).", "Against 15 barriers of small molecules on Ru, Rh, Ir and NiAl, derived from measurements (three are those of functionals that match molecular beams, one of them RPBE), the mean absolute error was 0.41 eV (46% of the mean size) in rev-vdW-DF2, 0.50 (55%) in r²SCAN+rVV10, 0.35 (39%) in optB88-vdW and 0.16 (18%) in RPBE. On average rev-vdW-DF2 put the 7 from the gas 0.56 eV (77%) too low, the 5 splittings on the surface 0.29 eV (31%) too low and the 3 recombinations 0.28 eV (22%) too high. In rev-vdW-DF2, 29 differences between them of over 0.2 eV (0.87 on average) were 58% off, and 86% had the right sign. So rev-vdW-DF2 missed our pass mark (0.2 eV and 25%, with differences under 50% off and 85% right in sign). RPBE met it. Trends between faces are barely tested. No measured case had a halogen, a precursor or a large ligand, or was on Mo or a silicide.", "Against 9 binding energies of H, O and small molecules on Ru, Rh and Ir, derived from measurements, the mean absolute error was 0.33 eV (29% of the mean size) in rev-vdW-DF2, 0.49 (43%) in r²SCAN+rVV10, 0.33 (29%) in optB88-vdW and 0.29 (25%) in RPBE. In rev-vdW-DF2, all of them were too strong. RPBE's error is mostly that of NH₃ and two alkanes, which it binds too weakly or not at all. In rev-vdW-DF2, 7 differences between them of over 0.2 eV (0.61 on average) were 25% off, and 100% had the right sign. So rev-vdW-DF2 missed our pass mark (0.2 eV and 25%, with differences under 50% off and 85% right in sign). Trends between faces are barely tested. No measured case had a halogen, a precursor or a large ligand, or was on Mo or a compound."], "this_network": {"fragments": 129, "steps": {"with a saddle": 236, "with no saddle on their lowest proposed path": 3, "with an estimated top": 6}, "layers": 18}, "how_steps_are_given": "Each functional's list is the reaction energy and the barrier (electronic, in eV), and log10 of the rate constant per second at 200, 300 and 400 °C. All are for the bare face, and count from reactants that lie apart, so crowding changes them. A rate is the constant times each reactant's coverage, and a landing's is for one site at its dose's pressure. The bonds and the prefactor are rev-vdW-DF2's, and the prefactor goes with the electronic barrier at 300 °C. The lists of fastest steps rank only scissions, chosen transfers and desorption, and not additions or most other reverse steps, which may be faster.", "cycle": {"simulation": "rev-vdW-DF2's at 400 °C", "outcome": "self-limited growth", "its last cycle's balance for each Ru atom, to two figures, without traces but with side reactions, which an endless supply of gas can make huge": "Ru(CH2CHCH2)2(cod)(g) + 13 O2(g) → Ru(s) + 11 CO2(g) + 2.9 CO(g) + 10 H2(g) + 0.54 H2O(g)", "route": "One closed route along that cycle's net flows, for one unit of Ru. Others run beside it, so its net reaction needn't be the balance. On balance this route takes up no NH3.", "net": {"reaction": "Ru(CH2CHCH2)2(cod)(g) + 14 O2(g) → Ru(s) + 14 CO2(g) + 11 H2(g)", "electronic energy, and free energy at 200, 300 and 400 °C with each gas at 1 bar, in eV": {"rev-vdW-DF2": [-54.74, -62.2, -63.41, -64.66], "r²SCAN+rVV10": [-53.25, -60.71, -61.92, -63.17], "optB88-vdW": [-55.07, -62.53, -63.74, -64.99], "RPBE": [-54.96, -62.43, -63.63, -64.88]}, "agreement": "The functionals agree on the sign at 300 °C, where they differ by up to 1.82 eV, or 3% of its mean size.", "by_other_methods": {"about": "Enthalpy at 298 K, partly from measurement. The gases and the solid's free atoms are in each method, in Gaussians, with rev-vdW-DF2's vibrations. The atoms condense by their elements' measured enthalpies of sublimation (CRC Handbook, 2000), and a compound forms from its elements in rev-vdW-DF2. It has no spin–orbit coupling, whose lowering of a heavy atom would put deposition further downhill. No rate or simulation uses it. Against the tabulated enthalpies of 12 reductions of gaseous halides and oxides by H₂, the mean absolute error was 0.46 eV (20% of the mean size) in ωB97M-V, 0.55 (23%) in ωB97M(2) and 0.35 (15%) in CCSD(T). So ωB97M-V missed our pass mark (0.5 eV and 15%). On the 26 reactions by which the slabs' methods were checked, the mean absolute error was 0.72 eV (21% of the mean size) in ωB97M-V, 0.85 (25%) in ωB97M(2) and 0.32 (9.4%) in CCSD(T). On the 3 that burn ligands, the mean absolute error was 1.68 eV (2.7% of the mean size) in ωB97M-V, 1.68 (2.7%) in ωB97M(2) and 0.32 (2.1%) in CCSD(T) (on the 1 that gave a value). No scored case had Rh or Ir.", "enthalpy_at_25_°C_eV": {"CCSD(T)": -58.71, "ωB97M-V": -58.1, "ωB97M(2)": -57.8}}}, "doses": [{"dose": "Ru(CH2CHCH2)2(cod)", "sum": "Ru(CH2CHCH2)2(cod)(g) → Ru(s) + 2 CCHCHC* + 9 H2(g) + 6 C*", "steps": [{"step": "Ru(CH2CHCH2)2(cod)(g) → Ru(CH2CHCH2)2(cod)*", "rev-vdW-DF2": [-1.47, 0.0, 3.7, 3.6, 3.6], "r²SCAN+rVV10": [-1.88, 0.0, 3.7, 3.6, 3.6], "optB88-vdW": [-1.45, 0.0, 3.7, 3.6, 3.6], "RPBE": [0.48, 0.48, -5.5, -4.6, -4.0]}, {"step": "Ru(CH2CHCH2)2(cod)* → Ru(CH2CHCH2)(CH2CHCH)(cod)* + H*", "rev-vdW-DF2": [-2.58, 0.21, 11.8, 12.0, 12.2], "r²SCAN+rVV10": [-2.92, 0.23, 11.6, 11.8, 12.0], "optB88-vdW": [-2.2, 0.25, 11.3, 11.6, 11.8], "RPBE": [-1.27, 0.24, 11.5, 11.7, 11.9], "bonds_at_the_saddle": "C–H 1.54 Å", "log10_prefactor": 13.8}, {"step": "Ru(CH2CHCH2)(CH2CHCH)(cod)* → Ru(CH2CHCH2)(cod)* + CH2CHCH*", "rev-vdW-DF2": [-0.14, 0.71, 6.0, 7.4, 8.3], "r²SCAN+rVV10": [-0.21, 0.73, 5.7, 7.2, 8.2], "optB88-vdW": [-0.05, 0.67, 6.4, 7.7, 8.6], "RPBE": [-0.31, 0.48, 8.5, 9.4, 10.1], "bonds_at_the_saddle": "Ru–C 2.96 Å", "log10_prefactor": 13.6}, {"step": "Ru(CH2CHCH2)(cod)* → Ru(cod)* + CH2CHCH2*", "rev-vdW-DF2": [-0.22, 0.23, 11.2, 11.7, 12.0], "r²SCAN+rVV10": [-0.25, 0.27, 10.8, 11.3, 11.7], "optB88-vdW": [-0.23, 0.16, 12.0, 12.3, 12.5], "RPBE": [-0.41, 0.08, 12.8, 13.0, 13.1], "bonds_at_the_saddle": "Ru–C 3.07 Å", "log10_prefactor": 13.7}, {"step": "Ru(cod)* → Ru(cyclo[CCH2CH2CHCHCH2CH2CH])* + H*", "rev-vdW-DF2": [-0.49, 0.21, 11.7, 11.9, 12.0], "r²SCAN+rVV10": [-0.56, 0.21, 11.7, 11.9, 12.0], "optB88-vdW": [-0.36, 0.32, 10.6, 11.0, 11.2], "RPBE": [-0.09, 0.35, 10.3, 10.7, 11.0], "bonds_at_the_saddle": "C–H 1.53 Å", "log10_prefactor": 13.7}, {"step": "Ru(cyclo[CCH2CH2CHCHCH2CH2CH])* → Ru* + cyclo[CCH2CH2CHCHCH2CH2CH]*", "note": "Its top isn't a converged saddle, but is held where a learned potential's was.", "rev-vdW-DF2": [-0.08, 1.02, 2.7, 4.5, 5.8], "r²SCAN+rVV10": [-0.18, 1.01, 2.8, 4.5, 5.8], "optB88-vdW": [0.08, 1.02, 2.7, 4.5, 5.8], "RPBE": [0.38, 1.38, -1.1, 1.3, 3.1], "log10_prefactor": 13.4}, {"step": "cyclo[CCH2CH2CHCHCH2CH2CH]* → cyclo[CCCH2CH2CHCHCH2CH2]* + H*", "rev-vdW-DF2": [-0.56, 0.07, 13.0, 13.1, 13.1], "r²SCAN+rVV10": [-0.59, 0.08, 13.0, 13.1, 13.1], "optB88-vdW": [-0.55, 0.08, 13.0, 13.1, 13.1], "RPBE": [-0.55, 0.06, 13.0, 13.1, 13.1], "bonds_at_the_saddle": "C–H 1.49 Å", "log10_prefactor": 13.7}, {"step": "cyclo[CCCH2CH2CHCHCH2CH2]* → cyclo[CCCH2CH2CHCHCH2CH]* + H*", "rev-vdW-DF2": [-0.34, 0.29, 11.2, 11.5, 11.8], "r²SCAN+rVV10": [-0.36, 0.3, 11.1, 11.4, 11.7], "optB88-vdW": [-0.2, 0.44, 9.6, 10.2, 10.7], "RPBE": [-0.14, 0.49, 9.1, 9.8, 10.3], "bonds_at_the_saddle": "C–H 1.57 Å", "log10_prefactor": 14.1}, {"step": "cyclo[CCCH2CH2CHCHCH2CH]* → cyclo[CCCH2CH2CCHCH2CH]* + H*", "rev-vdW-DF2": [-0.15, 0.31, 11.0, 11.4, 11.7], "r²SCAN+rVV10": [-0.15, 0.32, 10.8, 11.3, 11.6], "optB88-vdW": [-0.11, 0.34, 10.6, 11.1, 11.4], "RPBE": [-0.08, 0.37, 10.3, 10.9, 11.2], "bonds_at_the_saddle": "C–H 1.64 Å", "log10_prefactor": 14.1}, {"step": "cyclo[CCCH2CH2CCHCH2CH]* → cyclo[CCCH2CH2CCCH2CH]* + H*", "rev-vdW-DF2": [-0.38, 0.26, 11.3, 11.7, 11.9], "r²SCAN+rVV10": [-0.47, 0.22, 11.8, 12.1, 12.3], "optB88-vdW": [-0.32, 0.32, 10.7, 11.2, 11.5], "RPBE": [-0.32, 0.32, 10.8, 11.2, 11.5], "bonds_at_the_saddle": "C–H 1.50 Å", "log10_prefactor": 14.0}, {"step": "cyclo[CCCH2CH2CCCH2CH]* → CCH2CH2CCCH2CHC*", "rev-vdW-DF2": [-0.95, 0.44, 8.4, 9.2, 9.7], "r²SCAN+rVV10": [-1.05, 0.43, 8.5, 9.3, 9.8], "optB88-vdW": [-0.97, 0.46, 8.2, 9.0, 9.6], "RPBE": [-1.09, 0.41, 8.7, 9.4, 9.9], "bonds_at_the_saddle": "C–C 1.92 Å", "log10_prefactor": 13.0}, {"step": "CCH2CH2CCCH2CHC* → CCH2CH2CCCHCHC* + H*", "rev-vdW-DF2": [-0.16, 0.68, 7.8, 8.8, 9.5], "r²SCAN+rVV10": [-0.22, 0.69, 7.8, 8.8, 9.5], "optB88-vdW": [-0.06, 0.84, 6.2, 7.4, 8.4], "RPBE": [-0.02, 0.82, 6.4, 7.6, 8.5], "bonds_at_the_saddle": "C–H 1.55 Å", "log10_prefactor": 14.8}, {"step": "CCH2CH2CCCHCHC* → CCHCH2CCCHCHC* + H*", "rev-vdW-DF2": [-0.14, 0.5, 8.7, 9.5, 10.0], "r²SCAN+rVV10": [-0.2, 0.46, 9.1, 9.8, 10.3], "optB88-vdW": [-0.07, 0.58, 7.8, 8.8, 9.4], "RPBE": [0.02, 0.67, 6.9, 8.0, 8.7], "bonds_at_the_saddle": "C–H 1.56 Å", "log10_prefactor": 13.9}, {"step": "CCHCH2CCCHCHC* → CCH2CHC* + CCHCHC*", "rev-vdW-DF2": [-0.5, 0.86, 4.6, 6.2, 7.2], "r²SCAN+rVV10": [-0.59, 0.9, 4.2, 5.8, 6.9], "optB88-vdW": [-0.45, 0.92, 4.1, 5.7, 6.8], "RPBE": [-0.54, 0.88, 4.4, 6.0, 7.0], "bonds_at_the_saddle": "C–C 1.90 Å", "log10_prefactor": 13.7}, {"step": "CCH2CHC* → CCHCHC* + H*", "rev-vdW-DF2": [-0.41, 0.36, 10.3, 10.8, 11.1], "r²SCAN+rVV10": [-0.47, 0.34, 10.6, 11.0, 11.3], "optB88-vdW": [-0.33, 0.46, 9.3, 9.9, 10.4], "RPBE": [-0.29, 0.48, 9.1, 9.8, 10.3], "bonds_at_the_saddle": "C–H 1.50 Å", "log10_prefactor": 14.0}, {"step": "CH2CHCH2* → CH2CHCH* + H*", "rev-vdW-DF2": [-0.32, 0.31, 10.7, 11.1, 11.4], "r²SCAN+rVV10": [-0.4, 0.27, 11.1, 11.4, 11.7], "optB88-vdW": [-0.25, 0.38, 10.0, 10.5, 10.9], "RPBE": [-0.26, 0.36, 10.2, 10.7, 11.0], "bonds_at_the_saddle": "C–H 1.56 Å", "log10_prefactor": 13.8}, {"step": "CH2CHCH* → CH2CHC* + H*", "times": "2", "rev-vdW-DF2": [-0.35, 0.23, 11.4, 11.7, 11.9], "r²SCAN+rVV10": [-0.4, 0.23, 11.4, 11.7, 12.0], "optB88-vdW": [-0.33, 0.25, 11.2, 11.5, 11.8], "RPBE": [-0.34, 0.23, 11.4, 11.7, 11.9], "bonds_at_the_saddle": "C–H 1.57 Å", "log10_prefactor": 13.8}, {"step": "CH2CHC* → CHCHC* + H*", "times": "2", "rev-vdW-DF2": [-0.23, 0.33, 10.7, 11.1, 11.4], "r²SCAN+rVV10": [-0.26, 0.33, 10.7, 11.1, 11.4], "optB88-vdW": [-0.18, 0.38, 10.1, 10.7, 11.0], "RPBE": [-0.17, 0.38, 10.1, 10.7, 11.1], "bonds_at_the_saddle": "C–H 1.59 Å", "log10_prefactor": 14.0}, {"step": "CHCHC* → CCHC* + H*", "times": "2", "rev-vdW-DF2": [0.09, 0.65, 7.6, 8.6, 9.3], "r²SCAN+rVV10": [0.06, 0.66, 7.5, 8.5, 9.2], "optB88-vdW": [0.17, 0.73, 6.7, 7.9, 8.7], "RPBE": [0.14, 0.7, 7.0, 8.1, 8.9], "bonds_at_the_saddle": "C–H 1.67 Å", "log10_prefactor": 14.3}, {"step": "CCHC* → CHC* + C*", "times": "2", "rev-vdW-DF2": [-0.33, 0.91, 4.3, 5.9, 7.1], "r²SCAN+rVV10": [-0.47, 0.86, 4.7, 6.3, 7.4], "optB88-vdW": [-0.3, 0.95, 3.9, 5.6, 6.8], "RPBE": [-0.27, 0.96, 3.7, 5.5, 6.7], "bonds_at_the_saddle": "C–C 1.90 Å", "log10_prefactor": 13.9}, {"step": "CHC* → CH* + C*", "times": "2", "rev-vdW-DF2": [-0.3, 1.04, 2.1, 3.9, 5.3], "r²SCAN+rVV10": [-0.41, 1.07, 1.8, 3.7, 5.1], "optB88-vdW": [-0.32, 1.03, 2.2, 4.0, 5.4], "RPBE": [-0.26, 1.05, 2.0, 3.9, 5.2], "bonds_at_the_saddle": "C–C 2.12 Å", "log10_prefactor": 13.1}, {"step": "CH* → C* + H*", "times": "2", "rev-vdW-DF2": [0.05, 0.84, 5.2, 6.6, 7.6], "r²SCAN+rVV10": [-0.04, 0.82, 5.4, 6.8, 7.8], "optB88-vdW": [0.11, 0.9, 4.6, 6.1, 7.2], "RPBE": [0.12, 0.9, 4.7, 6.2, 7.2], "bonds_at_the_saddle": "C–H 1.62 Å", "log10_prefactor": 14.1}, {"step": "2 H* → H2*, with no saddle by assumption", "times": "9", "note": "Many starts of H2* fell apart as they relaxed on the learned potential PET-MAD, so the simulation lets it split and rejoin with no saddle, beside any path that has one. DFT didn't test that.", "reaction_energy_eV": {"rev-vdW-DF2": 0.71, "r²SCAN+rVV10": 0.77, "optB88-vdW": 0.67, "RPBE": 0.66}}, {"step": "H2* → H2(g)", "times": "9", "rev-vdW-DF2": [0.52, 0.52, 9.1, 9.9, 10.5], "r²SCAN+rVV10": [0.69, 0.69, 7.3, 8.5, 9.3], "optB88-vdW": [0.44, 0.44, 9.9, 10.6, 11.1], "RPBE": [0.28, 0.28, 11.6, 12.0, 12.3], "log10_prefactor": 14.5}, {"step": "Ru* → Ru(s)", "reaction_energy_eV": {"rev-vdW-DF2": -1.34, "r²SCAN+rVV10": -1.37, "optB88-vdW": -1.26, "RPBE": -1.24}}]}, {"dose": "O2", "sum": "2 CCHCHC* + 14 O2(g) + 6 C* → 14 CO2(g) + 2 H2(g)", "steps": [{"step": "CCHCHC* → CHCHC* + C*", "times": "2", "rev-vdW-DF2": [0.28, 1.3, -0.4, 1.9, 3.6], "r²SCAN+rVV10": [0.14, 1.3, -0.4, 2.0, 3.6], "optB88-vdW": [0.3, 1.33, -0.7, 1.7, 3.4], "RPBE": [0.34, 1.35, -1.0, 1.5, 3.2], "bonds_at_the_saddle": "C–C 2.00 Å", "log10_prefactor": 13.4}, {"step": "CHCHC* → CCHC* + H*", "times": "2", "values": "as above"}, {"step": "CCHC* → CHC* + C*", "times": "2", "values": "as above"}, {"step": "O2(g) → O2*", "times": "14", "rev-vdW-DF2": [-1.0, 0.0, 5.2, 5.1, 5.1], "r²SCAN+rVV10": [-0.82, 0.0, 5.2, 5.1, 5.1], "optB88-vdW": [-1.02, 0.0, 5.2, 5.1, 5.1], "RPBE": [-0.36, 0.0, 5.2, 5.0, 4.7]}, {"step": "CHC* → CH* + C*", "times": "2", "values": "as above"}, {"step": "O2* → 2 O*, with no saddle by assumption", "times": "14", "note": "Many starts of O2* fell apart as they relaxed on the learned potential PET-MAD, so the simulation lets it split and rejoin with no saddle, beside any path that has one. DFT didn't test that.", "reaction_energy_eV": {"rev-vdW-DF2": -5.12, "r²SCAN+rVV10": -5.59, "optB88-vdW": -5.11, "RPBE": -4.73}}, {"step": "CH* → C* + H*", "times": "2", "values": "as above"}, {"step": "C* + O* → CO*", "times": "14", "rev-vdW-DF2": [0.25, 2.28, -10.4, -6.1, -3.2], "r²SCAN+rVV10": [0.44, 2.51, -12.7, -8.1, -4.8], "optB88-vdW": [0.18, 2.3, -10.6, -6.3, -3.3], "RPBE": [-0.21, 2.21, -9.6, -5.5, -2.6], "bonds_at_the_saddle": "C–O 1.77 Å", "log10_prefactor": 13.9}, {"step": "CO* + O* → CO2*", "times": "14", "rev-vdW-DF2": [1.39, 1.67, -4.9, -1.8, 0.4], "r²SCAN+rVV10": [1.45, 1.85, -6.7, -3.3, -0.9], "optB88-vdW": [1.46, 1.68, -5.0, -1.9, 0.3], "RPBE": [1.5, 1.68, -4.9, -1.8, 0.3], "bonds_at_the_saddle": "O–C 1.69 Å", "log10_prefactor": 12.9}, {"step": "CO2* → CO2(g)", "times": "14", "rev-vdW-DF2": [0.5, 0.5, 10.9, 11.8, 12.4], "r²SCAN+rVV10": [0.74, 0.74, 8.3, 9.7, 10.6], "optB88-vdW": [0.45, 0.45, 11.4, 12.2, 12.8], "RPBE": [-0.37, 0.0, 13.0, 13.1, 13.1], "log10_prefactor": 16.2}, {"step": "2 H* → H2*, with no saddle by assumption", "times": "2", "values": "as above"}, {"step": "H2* → H2(g)", "times": "2", "values": "as above"}]}]}, "competing_reactions": {"fastest_steps_of_each_reactant_and_ligand": {"Ru(CH2CHCH2)2(cod)*": [{"step": "Ru(CH2CHCH2)2(cod)* → Ru(CH2CHCH2)(CH2CCH2)(cod)* + H*", "rev-vdW-DF2": [-2.12, 0.35, 11.9, 12.1, 12.3], "r²SCAN+rVV10": [-2.43, 0.32, 12.2, 12.4, 12.5], "optB88-vdW": [-1.65, 0.52, 10.1, 10.6, 11.0], "RPBE": [-0.76, 1.12, 3.8, 5.4, 6.5], "bonds_at_the_saddle": "C–H 1.38 Å", "log10_prefactor": 15.2}, {"step": "Ru(CH2CHCH2)2(cod)* → Ru(CH2CHCH2)(CH2CHCH)(cod)* + H*", "values": "as above"}, {"step": "Ru(CH2CHCH2)2(cod)* → Ru(CH2CHCH2)(cod)* + CH2CHCH2*", "note": "Its top isn't a converged saddle, but is held where a learned potential's was.", "rev-vdW-DF2": [-2.39, 0.43, 9.5, 10.2, 10.7], "r²SCAN+rVV10": [-2.73, 0.46, 9.3, 10.0, 10.5], "optB88-vdW": [-2.0, 0.44, 9.5, 10.2, 10.7], "RPBE": [-1.31, 0.44, 9.5, 10.2, 10.7], "log10_prefactor": 14.0}, {"step": "Ru(CH2CHCH2)2(cod)* → Ru(CH2CHCH2)2(cod)(g)", "rev-vdW-DF2": [1.47, 1.47, 1.4, 4.2, 6.1], "r²SCAN+rVV10": [1.88, 1.88, -3.0, 0.6, 3.0], "optB88-vdW": [1.45, 1.45, 1.6, 4.3, 6.2], "RPBE": [-0.48, 0.0, 13.0, 13.1, 13.1], "log10_prefactor": 17.1}], "O2*": [{"step": "O2* → 2 O*", "note": "Its lowest proposed path had no saddle. Any further barrier is the height of a pose on that path over the lowest one.", "rev-vdW-DF2": [-5.12, 0.0, 13.0, 13.1, 13.1], "r²SCAN+rVV10": [-5.59, 0.0, 13.0, 13.1, 13.1], "optB88-vdW": [-5.11, 0.0, 13.0, 13.1, 13.1], "RPBE": [-4.73, 0.0, 13.0, 13.1, 13.1], "log10_prefactor": 13.1}, {"step": "O2* → O2(g)", "rev-vdW-DF2": [1.0, 1.0, 5.8, 7.5, 8.7], "r²SCAN+rVV10": [0.82, 0.82, 7.7, 9.1, 10.1], "optB88-vdW": [1.02, 1.02, 5.5, 7.3, 8.5], "RPBE": [0.36, 0.36, 12.6, 13.1, 13.1], "log10_prefactor": 16.3}], "NH3*": [{"step": "NH3* → NH3(g)", "rev-vdW-DF2": [1.19, 1.19, 3.7, 5.6, 7.0], "r²SCAN+rVV10": [1.3, 1.3, 2.4, 4.6, 6.1], "optB88-vdW": [1.17, 1.17, 3.9, 5.8, 7.2], "RPBE": [0.64, 0.64, 9.5, 10.4, 11.1], "log10_prefactor": 16.1}, {"step": "NH3* + O* → NH2* + OH*", "rev-vdW-DF2": [0.55, 1.15, 1.0, 3.0, 4.4], "r²SCAN+rVV10": [0.57, 1.22, 0.3, 2.4, 3.9], "optB88-vdW": [0.58, 1.14, 1.1, 3.1, 4.5], "RPBE": [0.66, 1.13, 1.2, 3.2, 4.6], "bonds_at_the_saddle": "N–H 2.07 Å, H–O 0.99 Å", "log10_prefactor": 13.1}, {"step": "NH3* → NH2* + H*", "rev-vdW-DF2": [-0.18, 1.21, 1.0, 3.0, 4.4], "r²SCAN+rVV10": [-0.24, 1.24, 0.7, 2.8, 4.2], "optB88-vdW": [-0.12, 1.27, 0.4, 2.5, 3.9], "RPBE": [-0.01, 1.36, -0.6, 1.7, 3.2], "bonds_at_the_saddle": "N–H 1.42 Å", "log10_prefactor": 13.7}], "CH2CHCH2*": [{"step": "CH2CHCH2* → CH2CHCH* + H*", "values": "as above"}, {"step": "CH2CHCH2* → CH2CCH2* + H*", "rev-vdW-DF2": [-0.11, 0.4, 9.6, 10.3, 10.7], "r²SCAN+rVV10": [-0.1, 0.45, 9.2, 9.9, 10.4], "optB88-vdW": [-0.12, 0.36, 10.1, 10.7, 11.1], "RPBE": [-0.14, 0.32, 10.5, 11.0, 11.3], "bonds_at_the_saddle": "C–H 1.62 Å", "log10_prefactor": 13.8}, {"step": "CH2CHCH2* + O* → CH2CHCH* + OH*", "rev-vdW-DF2": [0.41, 1.46, -1.2, 1.3, 3.1], "r²SCAN+rVV10": [0.41, 1.53, -2.0, 0.7, 2.5], "optB88-vdW": [0.45, 1.53, -1.9, 0.7, 2.6], "RPBE": [0.4, 1.48, -1.5, 1.1, 2.9], "bonds_at_the_saddle": "C–H 1.48 Å, H–O 1.28 Å", "log10_prefactor": 14.1}], "cod*": [{"step": "cod* → cyclo[CCH2CH2CHCHCH2CH2CH]* + H*", "rev-vdW-DF2": [-0.43, 0.15, 12.5, 12.6, 12.7], "r²SCAN+rVV10": [-0.47, 0.15, 12.5, 12.6, 12.7], "optB88-vdW": [-0.38, 0.2, 12.0, 12.2, 12.4], "RPBE": [-0.34, 0.22, 11.8, 12.0, 12.2], "bonds_at_the_saddle": "C–H 1.54 Å", "log10_prefactor": 14.0}, {"step": "cod* + O* → cyclo[CCH2CH2CHCHCH2CH2CH]* + OH*", "rev-vdW-DF2": [0.3, 1.26, 1.0, 3.1, 4.7], "r²SCAN+rVV10": [0.33, 1.35, -0.1, 2.3, 4.0], "optB88-vdW": [0.32, 1.28, 0.7, 2.9, 4.5], "RPBE": [0.33, 1.28, 0.7, 2.9, 4.5], "bonds_at_the_saddle": "C–H 1.47 Å, H–O 1.27 Å", "log10_prefactor": 14.2}, {"step": "cod* → cod(g)", "rev-vdW-DF2": [2.36, 2.36, -7.3, -2.7, 0.5], "r²SCAN+rVV10": [2.85, 2.85, -12.5, -7.0, -3.1], "optB88-vdW": [2.04, 2.04, -3.9, 0.2, 3.0], "RPBE": [0.11, 0.11, 13.0, 13.1, 13.1], "log10_prefactor": 18.1}]}, "the_precursor_alone": {"about": "One dose and purge of the precursor on the clean face at 400 °C, in rev-vdW-DF2's simulation.", "gases_given_off_less_taken_up_per_nm2": {"H2(g)": 9.4, "Ru(CH2CHCH2)2(cod)(g)": -1.2}, "left_on_each_nm2": {"CCHCHC*": 4.4}, "one_of_its_routes": "Ru(CH2CHCH2)2(cod)(g) → Ru(s) + 7/2 CCHCHC* + 15/2 H2(g)", "steps": [{"step": "Ru(CH2CHCH2)2(cod)(g) → Ru(CH2CHCH2)2(cod)*", "values": "as above"}, {"step": "Ru(CH2CHCH2)2(cod)* → Ru(CH2CHCH2)(CH2CCH2)(cod)* + H*", "times": "1/2", "values": "as above"}, {"step": "Ru(CH2CHCH2)2(cod)* → Ru(CH2CHCH2)(CH2CHCH)(cod)* + H*", "times": "1/2", "values": "as above"}, {"step": "Ru(CH2CHCH2)(CH2CCH2)(cod)* → Ru(CH2CHCH2)(cod)* + CH2CCH2*", "times": "1/2", "rev-vdW-DF2": [-0.38, 0.45, 7.4, 8.4, 9.1], "r²SCAN+rVV10": [-0.39, 0.52, 6.7, 7.8, 8.6], "optB88-vdW": [-0.46, 0.32, 8.9, 9.6, 10.1], "RPBE": [-0.69, 0.3, 9.0, 9.7, 10.2], "bonds_at_the_saddle": "Ru–C 3.10 Å", "log10_prefactor": 12.4}, {"step": "Ru(CH2CHCH2)(CH2CHCH)(cod)* → Ru(CH2CHCH2)(cod)* + CH2CHCH*", "times": "1/2", "values": "as above"}, {"step": "Ru(CH2CHCH2)(cod)* → Ru(cod)* + CH2CHCH2*", "values": "as above"}, {"step": "Ru(cod)* → Ru(cyclo[CCH2CH2CHCHCH2CH2CH])* + H*", "values": "as above"}, {"step": "Ru(cyclo[CCH2CH2CHCHCH2CH2CH])* → Ru* + cyclo[CCH2CH2CHCHCH2CH2CH]*", "values": "as above"}, {"step": "cyclo[CCH2CH2CHCHCH2CH2CH]* → cyclo[CCCH2CH2CHCHCH2CH2]* + H*", "values": "as above"}, {"step": "cyclo[CCCH2CH2CHCHCH2CH2]* → cyclo[CCCH2CH2CHCHCH2CH]* + H*", "values": "as above"}, {"step": "cyclo[CCCH2CH2CHCHCH2CH]* → cyclo[CCCH2CH2CCHCH2CH]* + H*", "values": "as above"}, {"step": "cyclo[CCCH2CH2CCHCH2CH]* → cyclo[CCCH2CH2CCCH2CH]* + H*", "values": "as above"}, {"step": "cyclo[CCCH2CH2CCCH2CH]* → CCH2CH2CCCH2CHC*", "values": "as above"}, {"step": "CCH2CH2CCCH2CHC* → CCH2CH2CCCHCHC* + H*", "values": "as above"}, {"step": "CCH2CH2CCCHCHC* → CCHCH2CCCHCHC* + H*", "values": "as above"}, {"step": "CCHCH2CCCHCHC* → CCH2CHC* + CCHCHC*", "values": "as above"}, {"step": "CCH2CHC* → CCHCHC* + H*", "values": "as above"}, {"step": "CH2CHCH2* → CH2CHCH* + H*", "values": "as above"}, {"step": "CH2CCH2* → CH2CCH* + H*", "times": "1/2", "rev-vdW-DF2": [-0.5, 0.41, 9.6, 10.2, 10.7], "r²SCAN+rVV10": [-0.56, 0.44, 9.4, 10.0, 10.5], "optB88-vdW": [-0.38, 0.46, 9.1, 9.8, 10.3], "RPBE": [-0.44, 0.44, 9.3, 10.0, 10.4], "bonds_at_the_saddle": "C–H 1.62 Å", "log10_prefactor": 13.8}, {"step": "CH2CHCH* → CH2CHC* + H*", "times": "3/2", "values": "as above"}, {"step": "CH2CCH* → CH2C* + CH*", "times": "1/2", "rev-vdW-DF2": [-0.5, 0.78, 4.8, 6.2, 7.2], "r²SCAN+rVV10": [-0.6, 0.8, 4.5, 6.0, 7.0], "optB88-vdW": [-0.54, 0.76, 5.0, 6.4, 7.4], "RPBE": [-0.48, 0.77, 4.9, 6.3, 7.3], "bonds_at_the_saddle": "C–C 2.04 Å", "log10_prefactor": 13.1}, {"step": "CH2CHC* → CHCHC* + H*", "times": "3/2", "values": "as above"}, {"step": "CH2C* → CHC* + H*", "times": "1/2", "rev-vdW-DF2": [-0.1, 0.81, 6.2, 7.5, 8.4], "r²SCAN+rVV10": [-0.18, 0.77, 6.6, 7.8, 8.7], "optB88-vdW": [0.03, 0.94, 4.8, 6.3, 7.4], "RPBE": [0.05, 0.93, 4.9, 6.4, 7.4], "bonds_at_the_saddle": "C–H 1.48 Å", "log10_prefactor": 14.6}, {"step": "CHC* → CH* + C*", "times": "1/2", "values": "as above"}, {"step": "CH* → C* + H*", "values": "as above"}, {"step": "CHCHC* + C* → CCHCHC*", "times": "3/2", "rev-vdW-DF2": [-0.28, 1.02, 2.0, 3.9, 5.3], "r²SCAN+rVV10": [-0.14, 1.16, 0.5, 2.7, 4.2], "optB88-vdW": [-0.3, 1.04, 1.8, 3.8, 5.1], "RPBE": [-0.34, 1.01, 2.1, 4.0, 5.4], "bonds_at_the_saddle": "C–C 2.00 Å", "log10_prefactor": 12.9}, {"step": "2 H* → H2*, with no saddle by assumption", "times": "15/2", "values": "as above"}, {"step": "H2* → H2(g)", "times": "15/2", "values": "as above"}, {"step": "Ru* → Ru(s)", "values": "as above"}]}, "by_thermodynamics": {"about": "Each reactant's most favourable overall reaction by itself or with the film, whatever its rate, among the calculated solids and this network's gases, by rev-vdW-DF2's free energy at 300 °C.", "Ru(CH2CHCH2)2(cod)": {"reaction": "Ru(CH2CHCH2)2(cod)(g) → Ru(s) + 17/2 C(s) + 11/2 CH4(g)", "electronic energy, and free energy at 200, 300 and 400 °C with each gas at 1 bar, in eV": {"rev-vdW-DF2": [-6.22, -9.61, -10.24, -10.86], "r²SCAN+rVV10": [-6.38, -9.77, -10.4, -11.01], "optB88-vdW": [-6.31, -9.7, -10.33, -10.94], "RPBE": [-6.24, -9.63, -10.26, -10.87]}, "agreement": "The functionals agree on the sign at 300 °C, where they differ by up to 0.16 eV, or 2% of its mean size."}, "O2": {"reaction": "Ru(s) + O2(g) → RuO2(s)", "electronic energy, and free energy at 200, 300 and 400 °C with each gas at 1 bar, in eV": {"rev-vdW-DF2": [-3.52, -2.56, -2.37, -2.18], "r²SCAN+rVV10": [-3.73, -2.77, -2.58, -2.4], "optB88-vdW": [-3.79, -2.83, -2.64, -2.45], "RPBE": [-2.5, -1.54, -1.35, -1.16]}, "agreement": "The functionals agree on the sign at 300 °C, where they differ by up to 1.29 eV, or 58% of its mean size."}, "NH3": {"reaction": "NH3(g) → 3/2 H2(g) + 1/2 N2(g)", "electronic energy, and free energy at 200, 300 and 400 °C with each gas at 1 bar, in eV": {"rev-vdW-DF2": [0.84, -0.01, -0.12, -0.24], "r²SCAN+rVV10": [0.99, 0.14, 0.03, -0.09], "optB88-vdW": [0.77, -0.08, -0.19, -0.31], "RPBE": [0.8, -0.05, -0.16, -0.28]}, "agreement": "The functionals disagree on the sign at 300 °C, where they differ by up to 0.22 eV, or 176% of its mean size."}}, "decomposition_in_the_gas": {"method": "Single points in Gaussian bases in our DFT code, on PBE0-D3(BJ) structures, for the single steps that a search with the learned potential OrbMol-v2 found likeliest. Saddles have transition-state theory's rates, and bonds that break without one a ceiling, from rejoining at every collision. The rates are for 10 Pa of the vapour in 100 Pa of N2, and are forward ones alone, so less is lost where the products rejoin. Surfaces, chains and routes of several steps aren't counted, and can be far faster. Against 5 measured rates of silanes' and aluminium alkyls' eliminations at high pressure, the rates were off by a mean factor of 18.1 in ωB97M-V, 19.8 in PBE0-D3(BJ) and 86.0 in r²SCAN-D4. As free-energy barriers, in ωB97M-V, 8 differences between them of over 0.2 eV (0.68 on average) were 29% off, and 100% had the right sign. So ωB97M-V missed our pass mark (tenfold, with differences under 50% off and 85% right in sign). No transition metal's rate was checked, nor the slowing at low pressure. These rates aren't in the simulation.", "Ru(CH2CHCH2)2(cod)": {"fastest_at_400_°C": "Ru(CH2CHCH2)2(cod) → Ru(CH2CHCH2)2 + cod", "doubts": ["A cyclic diene can pass its hydrogens to the metal and on to another ligand, or lose them as H2, in several steps, which the total lacks.", "Some of these results are doubtful; see the notes after them."], "log10 of a ceiling on the calculated channels' forward rate per second at 200, 300 and 400 °C": {"ωB97M-V": [-3.5, 0.9, 3.9], "PBE0-D3(BJ)": [-3.3, 1.1, 4.2], "r²SCAN-D4": [-2.5, 1.7, 4.6], "ωB97M(2)": [-7.9, -2.9, 0.6], "CCSD(T)": [-6.0, -1.3, 2.0]}, "notes_on_the_results": {"doubts": ["ωB97M-V's energy of Ru(CH2CHCH2)2(cod) → Ru(CH2CHCH2)2 + cod is 29 kJ/mol below CCSD(T)'s 273 (both electronic), so the main value is unsure.", "The energy of Ru(CH2CHCH2)2(cod) → Ru(CH2CHCH2)2 + cod by ωB97M(2) lies 37 kJ/mol outside the other functionals' 244 to 254 (all electronic). Either side may be wrong."]}}, "O2": {"fastest_at_400_°C": "O2 → 2 O", "log10 of a ceiling on the calculated channels' forward rate per second at 200, 300 and 400 °C": {"ωB97M-V": [-48.3, -38.7, -32.0], "PBE0-D3(BJ)": [-49.1, -39.4, -32.5], "r²SCAN-D4": [-51.4, -41.2, -34.1], "ωB97M(2)": [-47.9, -38.4, -31.7], "CCSD(T)": [-45.8, -36.6, -30.2]}}, "NH3": {"fastest_at_400_°C": "NH3 → NH2 + H", "log10 of a ceiling on the calculated channels' forward rate per second at 200, 300 and 400 °C": {"ωB97M-V": [-38.2, -29.6, -23.6], "PBE0-D3(BJ)": [-36.8, -28.6, -22.7], "r²SCAN-D4": [-36.3, -28.1, -22.3], "ωB97M(2)": [-38.4, -29.8, -23.8], "CCSD(T)": [-37.9, -29.4, -23.5]}}}}, "simulated_growth": {"about": "Simulated every 25 °C. Growth is the metal's atoms a nm² in the last cycle, and counts from 0.15. It's unlimited, as in chemical vapour deposition, if it's over 30 or if a dose of the precursor by itself still deposits over a quarter as much after 200 to 1,900 s of it, on the shared steps, which lack any traps or routes that this cycle's add. That deposit may then still be changing, by tenfold or more. What one reactant deposits otherwise is named at about that share, and etching is a net loss of the metal. Such rates assume an endless supply of gas. Self-limited growth needn't be saturated, since the cycle may clear the residues that stop a reactant by itself. A window is where growth is self-limited, the metal's share of the deposit is within 9 at.% of the film's, the precursor doesn't go on depositing with its residues, and no foreign solid is named. One is named only if it's favoured at the end of every dose (in unlimited growth, of the precursor's), among the elements and the incomplete set of compounds, nearly all binary, that were calculated. The face also has to hold over one atom a nm² of each of its foreign elements, even if only in whole ligands, so a solid may be favoured within a window too. Of several, the one that gains most for each of its atoms is named, though another may be more stable. Where the cycles swing, and no solid passes that test in all of them, one that passes it in over half of them is named. All four functionals put every checked deposition from a halide, a carbonyl or RuO4 too far uphill, by about half of its enthalpy's mean size, so a lack of growth, or etching, may be false even where they agree.", "doubt": "The precursor's carbon has no sink in the model's main runs, so any that stays shuts the face, and limits the growth by assumption. A lack of deposition by the precursor alone, or a window's upper end, is therefore no sign that it's stable. In the other limit, if its carbon can also become graphite with no barrier, which may be too easy, the precursor alone first goes on depositing at 350 °C in rev-vdW-DF2. Only bare C atoms and chains become graphite, so any other fragments can jam the face, and delay that by over 100 K. RuO2 leaves as fast as its vapour pressure in the model allows at 500 °C in RPBE. That rate is an upper bound, and the pressure can be several powers of ten off, so any etching, onset or end of growth there is unsure. At 225 and 375 °C in rev-vdW-DF2; 450 °C in r²SCAN+rVV10; 375 to 400 °C in optB88-vdW the cycles don't settle, but swing, and their mean is given. Such swings need the model's uniform layer, and may not be real. Up to 400 °C the film is etched as RuO4 in only some functionals (350 to 400 °C in RPBE), so that may be their error. Whether rev-vdW-DF2 has a window rests on which adsorbates are assumed to crowd each other.", "rev-vdW-DF2": {"outcomes": {"50 to 200 °C": "no growth of Ru, with solid RuO2 favoured", "225 °C": "self-limited growth", "250 °C": "no growth of Ru, with solid RuO2 favoured", "275 °C": "no growth of Ru, with solid C favoured", "300 to 350 °C": "no growth of Ru, with solid RuO2 favoured", "375 °C": "self-limited growth, with solid RuO2 favoured", "400 to 650 °C": "self-limited growth"}, "°C": [100, 150, 200, 250, 300, 350, 400], "Ru in a cycle": [0, 0, 0, 0, 0, 0, 1.4], "Ru from the precursor alone, with no sink for its carbon": [0, 0, 0, 0, 0, 0, 0], "Ru from the precursor alone, if its residues can form solids, and its carbon graphite, with no barrier": [0.02, 0, 0, 0, 0, 2.2, 2.2], "still_changing_in_the_last_cycle": "350 °C", "earlier_cycles_that_did_grow_where_the_last_doesn't,_if_ten_or_more": {"350 °C": 10}, "where_the_layer_swings_from_cycle_to_cycle_so_that_the_last_ones'_mean_is_given": "225 and 375 °C", "C left in broken ligands by its first dose": [15, 17, 17, 18, 18, 18, 18], "at_200_°C_where_the_cycles_give_no_growth": {"left_on_each_nm2": {"O*": 16, "RuO(cod)*": 2.2, "CCHCHC*": 0.55}, "most_limiting_step": "The face is still slowly filling with C, of which the doses remove less than they bring."}}, "r²SCAN+rVV10": {"outcomes": {"50 to 275 °C": "no growth of Ru, with solid RuO2 favoured", "300 to 425 °C": "no growth of Ru, with solid C favoured", "450 to 650 °C": "self-limited growth"}, "°C": [100, 150, 200, 250, 300, 350, 400], "Ru in a cycle": [0, 0, 0, 0, 0, 0, 0], "Ru from the precursor alone, with no sink for its carbon": [0, 0, 0, 0, 0, 0, 0], "Ru from the precursor alone, if its residues can form solids, and its carbon graphite, with no barrier": [0.0094, 0, 0, 0, 0, 0, 2.2], "still_changing_in_the_last_cycle": "425 °C", "where_the_layer_swings_from_cycle_to_cycle_so_that_the_last_ones'_mean_is_given": "450 °C", "C left in broken ligands by its first dose": [15, 17, 17, 17, 18, 18, 18], "at_400_°C_where_the_cycles_give_no_growth": {"left_on_each_nm2": {"O*": 16, "CCHCHC*": 4.4}}}, "optB88-vdW": {"outcomes": {"50 to 300 °C": "no growth of Ru, with solid RuO2 favoured", "325 to 350 °C": "no growth of Ru, with solid C favoured", "375 to 400 °C": "self-limited growth, with solid RuO2 favoured", "425 to 650 °C": "self-limited growth"}, "°C": [100, 150, 200, 250, 300, 350, 400], "Ru in a cycle": [0, 0, 0, 0, 0, 0, 0.69], "Ru from the precursor alone, with no sink for its carbon": [0, 0, 0, 0, 0, 0, 0], "Ru from the precursor alone, if its residues can form solids, and its carbon graphite, with no barrier": [0, 0, 0, 0, 0, 2.2, 2.3], "where_the_layer_swings_from_cycle_to_cycle_so_that_the_last_ones'_mean_is_given": "375 to 400 °C", "C left in broken ligands by its first dose": [16, 17, 17, 18, 18, 18, 18], "at_350_°C_where_the_cycles_give_no_growth": {"left_on_each_nm2": {"O*": 16, "CCHCHC*": 4.4}}}, "RPBE": {"outcomes": {"50 to 300 °C": "no growth of Ru, with solid RuO2 favoured", "325 to 650 °C": "etching"}, "°C": [100, 150, 200, 250, 300, 350, 400], "Ru in a cycle": [0, 0, 0, 0, -0.0097, -1.1, -1.2], "Ru from the precursor alone, with no sink for its carbon": [0, 0, 0, 0, 0, 0, 0], "Ru from the precursor alone, if its residues can form solids, and its carbon graphite, with no barrier": [0, 0, 0, 0, 0, 0, 0], "C left in broken ligands by its first dose": [0, 0, 0, 0, 0, 0, 0], "at_300_°C_where_the_cycles_give_no_growth": {"left_on_each_nm2": {"O*": 14}}}, "rev-vdW-DF2, if every adsorbate crowds every other": {"50 to 150 °C": "no growth of Ru, with solid RuO2 favoured", "175 to 425 °C": "no growth of Ru, with solid C favoured", "450 °C": "self-limited growth, with solid C favoured", "475 °C": "no growth of Ru, with solid C favoured", "500 to 650 °C": "self-limited growth"}}, "one_simulated_cycle": {"about": "Cycle 3 of rev-vdW-DF2's simulation at 400 °C, on each nm². Only the largest amounts are given.", "doses": [{"dose": "Ru(CH2CHCH2)2(cod)", "gases_given_off_less_taken_up": {"H2(g)": 12, "CO(g)": 3.9, "CO2(g)": 3.6, "Ru(CH2CHCH2)2(cod)(g)": -1.4, "H2O(g)": 0.5, "cod(g)": 0.023, "C2H2(g)": 0.0075}, "left_after_its_purge": {"O*": 3.9, "CCHCHC*": 2.2, "C*": 1.8, "C2*": 0.1, "CCHCHCC*": 0.083}}, {"dose": "O2", "gases_given_off_less_taken_up": {"O2(g)": -17, "CO2(g)": 11, "H2(g)": 2.1, "H2O(g)": 0.24}, "left_after_its_purge": {"O*": 16}}, {"dose": "NH3", "gases_given_off_less_taken_up": {"O2(g)": 0.059}, "left_after_its_purge": {"O*": 16}}]}, "simulated_window_up_to_400_°C": {"rev-vdW-DF2": "225 and 400 °C", "r²SCAN+rVV10": "none", "optB88-vdW": "none", "RPBE": "none", "agreement": "The functionals disagree on whether there is one.", "rev-vdW-DF2, if every adsorbate crowds every other": "none", "what the precursor's own deposition leaves of each window if its carbon can also become graphite with no barrier": {"rev-vdW-DF2": "225 °C"}, "caveat": "Within rev-vdW-DF2's window, a long dose of the precursor by itself favours solid C. It might go on decomposing on that solid, which the model can't show, so a real window may end far lower.", "solids_within_a_cycle": "At 400 °C rev-vdW-DF2 favours solid C after Ru(CH2CHCH2)2(cod), by 0.53 eV an atom; and RuO2 after O2, by 0.59 eV an atom; and RuO2 after NH3, by 0.32 eV an atom. The model keeps such atoms on top, for another dose to remove, so a real film may be less pure, or that solid.", "self-limited growth, without the window's other conditions": {"rev-vdW-DF2": "225 and 375 to 400 °C", "r²SCAN+rVV10": "none", "optB88-vdW": "375 to 400 °C", "RPBE": "none"}}}